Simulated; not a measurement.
{"property": "capture of carriers at a defect's level", "host": "monoclinic HfO₂", "formula": "HfO2", "space_group": "P2_1/c", "defect": "Zr on a site of Hf next to an interstitial N", "symbol": "Zr_Hf–N_i", "level": "(-1/-2)", "series": ["Capture at the levels of Zr_Hf–N_i in monoclinic HfO₂", "Capture at the (-1/-2) level of Zr_Hf in monoclinic HfO₂, alone and with a neighbouring defect", "Capture at the (-1/-2) level of N_i in monoclinic HfO₂, alone and with a neighbouring defect"], "method": "Every value is calculated by DFT, and not measured, in our plane-wave PAW DFT code. Each is under its method's name: the screened hybrid HSE06; DD-r²SCAN, which is r²SCAN with a share of 1/ε∞ = 0.22 of unscreened exact exchange; the middle-range hybrid HISS; or plain r²SCAN, whose gap is too narrow. The cell has 144 sites, on r²SCAN's lattice, with one mean-value k-point and smooth cutoffs centred on 510 eV (HSE06 and HISS) and 540 eV (DD-r²SCAN and r²SCAN). Each charge's start came from a search of many sites, shapes and spins in r²SCAN and HSE06, on an earlier build. HSE06 relaxed those starts. To find two states that a downhill path joins, one charge's structure is then given the other charge and relaxed. Each method relaxed both states at those spins, and followed each along the line through the minima, with closed shells kept unpolarised. Lower electronic states were searched for at both minima's structures, and not at the other points. The points take a looser SCF tolerance than the default, which moved a test's energy by under 0.2 meV. Where the carrier leaves its orbital on the defect, the difference of the two curves is extended as a straight line. Levels have Kumagai and Oba's correction (Phys. Rev. B 89, 195205), and count from that method's own band edges. The ions beyond the cell are added, as a second vibration that a point charge displaces, to the relaxation energies, Huang–Rhys factors, light, barriers and cross-sections. Cross-sections follow Alkauskas, Yan and Van de Walle (Phys. Rev. B 90, 075202), on each method's anharmonic curves. All take HSE06's electron–phonon coupling with the bands within 26 meV of the edge, uncorrected for the cell's charge, and a point charge's Sommerfeld factor at HSE06's harmonic mean mass. That analysis is by our own code. There is no spin–orbit coupling, dispersion term, vibrational entropy or narrowing of the gap by vibrations.", "lab_check": {"result": "This kind missed most of the marks that were set before it was compared with measurements. Only its levels passed. The figures are HSE06's, mostly for Si, Ge and GaN, and no gate oxide or silicon nitride was checked.", "levels": "Passed in HSE06 and DD-r²SCAN, and missed in the other two. 55 of 57 were found, and missed by 0.13 eV on average (10% of the gap), and by up to 0.67. DD-r²SCAN's missed by 0.13, HISS's by 0.18 and r²SCAN's by 0.28. Differences within a host missed by 0.14 eV, which is 90% of their mean size, though those over 0.2 eV had the right sign in 93% of pairs. The only three in oxides (Ga₂O₃ and ZnO) were all about 0.4 eV too shallow (34 to 71% of their depth). HSE06's gaps of GaN and AlN are 8% too narrow, and the other hybrids' 5 to 16% too wide. Oxides' gaps may be further off.", "relaxation_energies": "Missed. 20 were too large by 0.17 eV on average (53% of the measured mean), as an offset and not a factor, and the other hybrids' were larger still. In GaN about 0.07 eV of that comes from how the measured ones are defined. Changes within a host were good to 28%, and those over 0.1 eV had the right sign in 96% of pairs. Ten phonon energies were 37% too low, largely as they leave out the ions beyond the cell.", "light": "Missed. All 16 energies were too low, by 0.45 eV on average (17%; DD-r²SCAN's missed by 12% and HISS's by 11%) and by up to 1.3 in ZnO, though changes over 0.2 eV within a host all had the right sign. Ten widths in GaN were within 11% on average, but their order was unreliable.", "cross_sections": "Missed badly. 30 of 44 got a value. The 16 that release under three times their relaxation energy were off by a median factor of 10, and by up to 10⁵. The other 14 were off by a median factor of about 6,000, and by up to 10¹⁰ or more, nearly all too low, as were all 7 at attractive centres.", "barriers": "Missed. The cross-sections' own had a value for only 11, which missed by 0.02 eV on average, or as much as their size. Of the 16 classical barriers on the curves, 8 were under 0.1 eV, and the rest were 0.12 to 2.3 eV. So a high barrier or a small cross-section here doesn't show that the real capture is slow."}, "known_error": "A random sample, of 69 levels of 25 defects, was repeated in HSE06 in a cell about twice as large, at one k-point. In gaps over 2 eV the levels moved by 0.3% of the gap on average, the relaxation energies by 1.5% of their mean and the barriers by 5% of theirs. In narrower gaps those were 1.3%, 7% and 27%, the last mostly in a few cases. Cross-sections typically moved under twofold, but at worst by over 10⁵ (in Ge). By the later, fuller set of those repeats, about one in nine distances between the minima, and one in seven Huang–Rhys factors, moved by 10% or more. Searching 26 crossings in all coordinates changed their barriers by about 20% of their mean, and lowered 5 by over 0.1 eV. In a small cell, VASP's HSE06 repeated 172 sums of the two relaxation energies to 0.3% of their mean in the wider gaps, and to 0.5% in the narrower. In one more it ended in another electronic state, and was 55% higher. A barrier that rests on an extended curve is rough. Searching 61 defects again, with three times the random moves, found a lower state at 7 of their 183 stable charges (4%).", "definitions": "Q is the mass-weighted distance along the straight line from the higher charge's minimum (x = 0) to the lower's (x = 1). A charge's relaxation energy is its energy at the other's structure above its own minimum. Its phonon energy is from the cell's curvature along Q about that minimum, and its Huang–Rhys factor counts the phonons in its relaxation. A barrier on the curves is the least classical energy at which the two states meet, with the carrier at its band's edge. Tunnelling or a crossing off the line can make a real activation energy far lower, and a repulsive centre's field adds to it. Marcus's is (released − λ)²/4λ, for the mean relaxation energy λ, where the two are within twofold. A capture is inverted if it releases more than the final charge's relaxation energy. Light's energies are vertical ones, between the level and that band's edge. They're given where they lie in the gap and both charges keep the carrier on the defect, and don't show that it glows. A width is at half height, for a Gaussian. It takes one vibration along the line for all those in the cell, and so is narrower than they would give wherever soft and stiff ones both take part. A cross-section is for direct capture by many phonons alone, into one final structure, and is the coefficient over √(3kT/m), with the density-of-states mass. It leaves out capture through excited or hydrogen-like states, other vibrations, Auger capture and light, so a real one can be far larger. The carrier is taken to be in its band, though many oxides trap holes by themselves. A host's atom between the sites, with an empty site beside it, has sometimes just swung aside by about 1 Å, with its bonds whole. A small v is a vacancy.", "notes_with_values_in_HSE06_unless_they_name_another_method": ["In this host HSE06 traps a hole with no defect, about 0.11 eV from its band's edge. So a defect binds one only by as much as its level is deeper than that.", "Some of these results are doubtful; see the notes after them."], "band_gap_eV": {"HSE06": 5.72, "DD-r²SCAN": 6.58, "HISS": 6.58, "r²SCAN": 4.59}, "level_above_valence_band_eV": {"HSE06": 4.51, "DD-r²SCAN": 4.81, "HISS": 5.11, "r²SCAN": 3.49}, "distance_between_the_minima_u½Å": {"HSE06": 5.75, "DD-r²SCAN": 5.83, "HISS": 5.9, "r²SCAN": 5.65}, "longest_move_of_an_atom_Å": {"HSE06": 0.75, "DD-r²SCAN": 0.76, "HISS": 0.78, "r²SCAN": 0.73}, "part_of_each_relaxation_energy_from_ions_beyond_the_cell_eV": 0.28, "states": [{"charge": -1, "net_spin_μB": 0, "structure_in_HSE06": "One N lies 0.64 Å from a 3-fold site of O, with 1 O at 1.48 Å, 2 Hf at 2.09 to 2.14 Å and 1 Zr at 2.13 Å. One Zr lies on a 7-fold site of Hf, with 7 O at 2.10 to 2.32 Å and 1 N at 2.13 Å. Those two atoms are 2.13 Å apart.", "relaxation_energy_eV": {"HSE06": 3.07, "DD-r²SCAN": 3.14, "HISS": 3.38, "r²SCAN": 2.66}, "phonon_energy_meV": {"HSE06": 35, "DD-r²SCAN": 34, "HISS": 36, "r²SCAN": 33}, "Huang_Rhys_factor": {"HSE06": 84.0, "DD-r²SCAN": 86.0, "HISS": 89.0, "r²SCAN": 76.0}}, {"charge": -2, "net_spin_μB": 1, "structure_in_HSE06": "One O lies between the sites, with 2 Hf at 2.13 to 2.24 Å, 1 N at 2.15 Å, 1 Zr at 2.16 Å and 4 O at 2.43 to 2.59 Å. One N lies 0.82 Å from a 3-fold site of O, with 1 Zr at 2.09 Å, 3 Hf at 2.09 to 2.94 Å and 6 O at 2.15 to 2.69 Å. One Zr lies 0.30 Å from a 7-fold site of Hf, with 1 N at 2.09 Å and 7 O at 2.09 to 2.47 Å.", "relaxation_is_a_rough_one_from_an_extended_curve_in": "HSE06, DD-r²SCAN, HISS and r²SCAN", "relaxation_energy_eV": {"HSE06": 3.57, "DD-r²SCAN": 3.41, "HISS": 4.11, "r²SCAN": 3.23}, "phonon_energy_meV": {"HSE06": 32, "DD-r²SCAN": 34, "HISS": 35, "r²SCAN": 32}, "Huang_Rhys_factor": {"HSE06": 100.0, "DD-r²SCAN": 97.0, "HISS": 110.0, "r²SCAN": 96.0}}], "electron_capture": {"reaction": "Zr_Hf–N_i(-1) + e⁻ → Zr_Hf–N_i(-2)", "centre": "repulsive", "energy_released_eV": {"HSE06": 1.21, "DD-r²SCAN": 1.77, "HISS": 1.47, "r²SCAN": 1.09}, "barrier_rests_on_an_extended_curve_in": "HSE06, DD-r²SCAN, HISS and r²SCAN", "Marcus's_barrier_eV": {"HSE06": 0.33, "DD-r²SCAN": 0.17, "HISS": 0.35, "r²SCAN": 0.29}, "absorbed_light_that_frees_the_carrier_eV": {"HSE06": 4.28, "DD-r²SCAN": 4.91, "HISS": 4.85, "r²SCAN": 3.75}, "direct_multiphonon_cross_section_at_300_K_cm²": {"HSE06": 1.3e-24, "DD-r²SCAN": 7e-22, "HISS": "under 1e-24", "r²SCAN": 5.5e-24}, "in_HSE06": {"coupling_eV_per_u½Å": 0.0082, "coupling_taken_at": "Zr_Hf–N_i(-2)", "Sommerfeld_factor_at_300_K": 0.009, "coefficient_at_300_K_cm³_per_s": 1.2e-17, "cross_section_cm²": {"150 K": "under 1e-24", "450 K": 3e-22}}}, "hole_capture": {"reaction": "Zr_Hf–N_i(-2) + h⁺ → Zr_Hf–N_i(-1)", "centre": "attractive", "energy_released_eV": {"HSE06": 4.51, "DD-r²SCAN": 4.81, "HISS": 5.11, "r²SCAN": 3.49}, "Marcus's_barrier_eV": {"HSE06": 0.11, "DD-r²SCAN": 0.18, "HISS": 0.12, "r²SCAN": 0.03}, "emitted_light_eV": {"HSE06": 1.44, "DD-r²SCAN": 1.67, "HISS": 1.73, "r²SCAN": 0.83}, "its_width_at_0_K_eV": {"HSE06": 0.57, "DD-r²SCAN": 0.57, "HISS": 0.59, "r²SCAN": 0.52}, "doubts_on_the_cross_section": "The coupling along the line is very weak, as it is where symmetry forbids it, so other vibrations, or a band just past the edge, may carry the capture. In r²SCAN the curves cross close to the minimum at which the coupling was taken, where a coupling that is linear in the move vanishes, so the cross-section may be off tenfold or more, mostly by being too small. An attractive centre often captures much faster through its hydrogen-like states.", "direct_multiphonon_cross_section_at_300_K_cm²": {"HSE06": 6.3e-21, "DD-r²SCAN": 1.9e-22, "HISS": 1.2e-22, "r²SCAN": 3.1e-18}, "its_range_among_the_hybrids_in_decades": 1.7, "in_HSE06": {"coupling_eV_per_u½Å": 0.0026, "coupling_taken_at": "Zr_Hf–N_i(-2)", "Sommerfeld_factor_at_300_K": 30.0, "coefficient_at_300_K_cm³_per_s": 4.2e-14, "cross_section_cm²": {"150 K": 1.7e-21, "450 K": 2.8e-20}, "its_activation_energy_near_300_K_eV": 0.08}}, "agreement_between_methods": {"the_level_lies": {"in the gap's upper half": "HSE06, DD-r²SCAN, HISS and r²SCAN"}, "the_lower_barrier_on_the_curves_is": {"the electron's": "HSE06, DD-r²SCAN and HISS", "the hole's": "r²SCAN"}, "the_electron's_capture_is": {"not inverted": "HSE06, DD-r²SCAN, HISS and r²SCAN"}, "the_hole's_capture_is": {"inverted": "HSE06, DD-r²SCAN, HISS and r²SCAN"}, "range_of_λ_among_the_hybrids_as_percent_of_its_mean": 14}, "atoms_in_HSE06": {"orbital_that_takes_the_carrier": "By Löwdin's projections at x = 0.43 and one k-point, which can make like atoms differ, it has 42% on N1 (mostly p), 27% on O1 (mostly p), 6% on Hf4 (mostly d) and 5% on Hf3 (mostly d), and 3% on the half of the atoms that is furthest from the defect.", "bonds_and_near_distances_that_change_most_Å_from_-1_to_-2": ["Hf2–O1 2.288 → 3.148", "Hf4–O1 3.077 → 2.238", "O1–N1 1.475 → 2.154", "O5–Zr1 2.205 → 2.414", "Hf3–N1 3.130 → 2.936", "O6–Zr1 2.317 → 2.473"], "columns": "atom | place at x = 0, in Å from the defect's middle | move to x = 1, in Å | moments at x = 0 and 1, in μB | Bader charges likewise", "nearest_atoms": ["N1 | -0.68 0.77 -0.28 | -0.01 0.08 -0.21 | 0.00 0.61 | -0.94 -1.27", "Zr1 | 0.68 -0.77 0.28 | -0.20 0.10 0.04 | 0.00 0.02 | 2.67 2.66", "O1 | -1.44 -0.27 0.45 | 0.00 0.02 0.75 | 0.00 0.16 | -0.94 -1.26", "Hf1 | -2.15 1.83 0.76 | 0.08 -0.08 0.03 | 0.00 0.03 | 2.71 2.70", "O2 | -0.33 -2.47 0.97 | 0.02 -0.03 -0.02 | 0.00 0.00 | -1.35 -1.34", "O3 | -0.04 -1.49 -1.57 | -0.04 0.00 0.01 | 0.00 0.00 | -1.35 -1.35", "Hf2 | -1.70 -0.31 -1.82 | -0.03 0.01 -0.11 | 0.00 0.01 | 2.72 2.71", "O4 | 1.41 0.70 1.71 | -0.03 0.03 0.02 | 0.00 0.00 | -1.41 -1.42", "O5 | 2.30 -1.90 -0.69 | -0.01 0.00 -0.01 | 0.00 0.00 | -1.41 -1.42", "O6 | 1.90 -1.83 1.94 | 0.00 -0.01 0.03 | 0.00 0.00 | -1.41 -1.41", "O7 | 1.91 0.77 -0.95 | 0.00 0.00 0.01 | 0.00 0.02 | -1.40 -1.39", "O8 | -0.46 1.06 -2.77 | 0.02 -0.03 -0.06 | 0.00 0.07 | -1.35 -1.32", "O9 | -0.49 3.05 1.13 | 0.04 -0.06 0.00 | 0.00 0.00 | -1.35 -1.35", "O10 | -3.32 0.76 -0.91 | 0.01 -0.05 -0.02 | 0.00 0.00 | -1.41 -1.41", "O11 | -1.41 1.20 2.66 | -0.13 0.27 0.25 | 0.00 0.00 | -1.36 -1.35", "Hf3 | 1.18 2.21 -2.35 | -0.01 -0.01 0.02 | 0.00 0.02 | 2.77 2.77", "Hf4 | -2.57 -0.35 3.31 | 0.11 0.01 -0.12 | 0.00 0.02 | 2.77 2.76"]}, "curves_in_HSE06": {"columns": "x | Q in u½Å | the cell's energy in eV above its own minimum, of Zr_Hf–N_i(-1) | of Zr_Hf–N_i(-2). Brackets mark a point that the curve leaves out, as one charge's electrons are changing their state there or before it, and a dash one that wasn't obtained.", "points": ["-0.59 | -3.41 | 2.653 | (4.166)", "-0.47 | -2.67 | 1.447 | (2.964)", "-0.33 | -1.89 | 0.644 | (2.164)", "-0.19 | -1.07 | 0.181 | (1.704)", "0.00 | 0.00 | 0.000 | (1.524)", "0.14 | 0.82 | 0.086 | (1.611)", "0.29 | 1.64 | 0.320 | (1.654)", "0.43 | 2.46 | 0.673 | 1.161", "0.57 | 3.28 | 1.119 | 0.671", "0.71 | 4.10 | 1.633 | 0.303", "0.86 | 4.92 | 2.191 | 0.078", "1.00 | 5.75 | 2.782 | 0.000", "1.19 | 6.86 | 3.653 | 0.164", "1.36 | 7.82 | 4.571 | 0.651", "1.51 | 8.66 | 5.630 | 1.462", "1.64 | 9.41 | (6.984) | 2.673"]}, "host_crystal": {"primitive_cell_Å": ["5.1136 0.0000 -0.0068", "0.0000 5.1816 0.0000", "-0.8647 0.0000 5.2237"], "supercell_matrix": [[-1, 2, -1], [1, 2, 1], [2, -1, -1]], "nearest_image_Å": 12.4, "means_over_directions_in_r²SCAN": {"optical_permittivity": 4.55, "static_permittivity": 17.6, "mean_longitudinal_optical_phonon_meV": 83}, "masses_of_one_band_and_valley_in_HSE06": {"electron": {"density_of_states": 1.6, "harmonic_mean": 1.3}, "hole": {"density_of_states": 3.1, "harmonic_mean": 2.7}}}, "notes_on_the_results": {"notes_with_values_in_HSE06_unless_they_name_another_method": ["At the other charge's structure Zr_Hf–N_i(-1) has a lower electronic state than the one whose values are given: by 0.09 eV in DD-r²SCAN (net spin 0 μB) and 0.05 eV in HISS (net spin 0 μB).", "Zr_Hf–N_i(-2) is never the lowest charge (a negative U), by at least 0.75 eV: -1 and -3 are equal at 3.77 eV from the valence band's edge.", "In HSE06 the carrier changes its orbital on the defect between the minima. The curves keep to one orbital, so barriers beyond that change are less sure.", "In HSE06, DD-r²SCAN, HISS and r²SCAN an atom moves by over 0.6 Å, so one straight vibration describes the change only roughly.", "In HISS the curves leave out one or more points at or between the minima, from where the energy or slope breaks from their trend, so barriers beyond that are less sure."]}, "run_times": ["HSE06 relaxation and search for lower electronic states in our DFT code, 3 runs (145 atoms): 31 to 35 s each on one H100.", "HSE06 in our DFT code: both charges' relaxations, the points of both curves, and the searches for lower electronic states (145 atoms): 320 s on one H100.", "HSE06 relaxation of the perfect supercell, and band edges in the primitive cell, in our DFT code (144 atoms): 19 s on one H200.", "HSE06 electron–phonon couplings with the band edges in our DFT code (145 atoms): 120 s on one H100.", "DD-r²SCAN in our DFT code: both charges' relaxations, the points of both curves, and the searches for lower electronic states (145 atoms): 443 s on one H100.", "DD-r²SCAN relaxation of the perfect supercell, and band edges in the primitive cell, in our DFT code (144 atoms): 17 s on one H200.", "HISS in our DFT code: both charges' relaxations, the points of both curves, and the searches for lower electronic states (145 atoms): 477 s on one H100.", "HISS relaxation of the perfect supercell, and band edges in the primitive cell, in our DFT code (144 atoms): 49 s on one H200.", "r²SCAN in our DFT code: both charges' relaxations, the points of both curves, and the searches for lower electronic states (145 atoms): 1,492 s on 32 vCPUs (Intel Xeon 6975P-C).", "r²SCAN relaxation of the perfect supercell, and band edges in the primitive cell, in our DFT code (144 atoms): 20 s on 32 vCPUs (AMD EPYC)."]}